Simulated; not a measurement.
{"material": "amorphous Ga₀.₉Sc₀.₁O₁.₅ on GaN", "family": "amorphous insulators on GaN and silicon carbide", "design": {"channel": "GaN", "host": "Ga", "guest": "Sc", "share": 0.1, "nitrogen": 0}, "what": "one cell of amorphous Ga₀.₉Sc₀.₁O₁.₅", "formula": "Ga45Sc5O75", "method": "Quenched from the melt with the learned potential PET-MAD, which also gave the vibrations, and relaxed with its cell in r²SCAN (our DFT code). The gap with vibrations is from one snapshot, so its difference from the gap at rest is noisy. A gap is at Γ. It passes over one filled level for every 20 anions, and up to as many empty ones that are spread over fewer than ten atoms. The optical permittivity is from r²SCAN in VASP.", "check_against_measurements": {"summary": "Barriers for holes were compared with 18 photoemission values from three groups, mostly of simple oxides on GaN. A change of insulator within one group's values was 0.63 eV off, against 1.03 eV for predicting no change, but among the metal oxides alone it was hardly better than predicting no change. Barriers for electrons failed the same check (1.6 eV off, no better than no change), and oxynitrides, the interface's own dipole and the other properties are unchecked.", "properties": {"barrier for holes": {"bar": "missed, with an error in a change of 0.63 eV, where 0.5 was allowed and predicting no change gives 1.03", "least_change_taken_as_resolved": "0.65 eV"}}, "failed": {"barrier for electrons": "an error in a change of 1.63 eV, against a bar of 0.50 and 1.60 for predicting no change"}}, "known_limit": "Against 12 measured cases on GaN and SiC, ten of this method's conduction edges were within about 0.8 eV, as often high as low. MgO's was about 3 eV too low, and that of an oxide of Al and Ti 1.5 eV too high. So a change in the barrier for electrons between insulators was no better than predicting none.", "caveats": ["By our own rule, a cell is partly crystallised if its cations' strongest Bragg peak is over half a perfect crystal's. Glassy ones have 0.15 to 0.4 of it, and some lie between.", "The hybrid's gaps of these glasses can miss those of real films by about 2 eV either way. Silica's is 9.9 eV against a measured 8.9 (Afanas'ev and Stesmans, 2000), and MgO's barriers on GaN are 2.3 eV for holes and 0.1 for electrons, against a measured 1.2 and 2.8 (Supardan and colleagues, 2019)."], "quench_ps": 14.7, "partly_crystallised": false, "density_g_cm3": 4.763, "optical_permittivity_zz": 3.366, "gap_ev": {"r2scan": 2.899, "hse06": 4.014, "dielectric_dependent_pbe0": 5.215, "dielectric_dependent_pbe0_with_vibrations": 4.841}, "cations": {"Ga": {"anions_around": 4.289, "median_bond_angstrom": 1.87}, "Sc": {"anions_around": 6.4, "median_bond_angstrom": 2.188}}, "largest_force_left_ev_angstrom": 0.047, "structure_from_learned_potential": {"lattice_angstrom": [[11.676, 0.0, 0.0], [0.0, 11.676, 0.0], [0.0, 0.0, 11.676]], "sites_fractional": [["Ga", 0.835, 0.5633, 0.5958], ["O", 0.3603, 0.6726, 0.214], ["O", 0.011, 0.691, 0.0425], ["O", 0.3987, 0.8122, 0.3918], ["Ga", 0.8874, 0.7753, 0.1036], ["O", 0.3938, 0.9375, 0.78], ["O", 0.6352, 0.0636, 0.1037], ["Ga", 0.7524, 0.5156, 0.842], ["O", 0.97, 0.3863, 0.8351], ["Sc", 0.7817, 0.6945, 0.366], ["Ga", 0.7635, 0.3908, 0.2795], ["O", 0.3902, 0.1015, 0.0195], ["O", 0.6921, 0.485, 0.5741], ["Ga", 0.5367, 0.8883, 0.3547], ["O", 0.4621, 0.6325, 0.6129], ["Ga", 0.3885, 0.2928, 0.2439], ["O", 0.4024, 0.2151, 0.8118], ["O", 0.1489, 0.8111, 0.1913], ["O", 0.5327, 0.2194, 0.2376], ["O", 0.9466, 0.9131, 0.0689], ["O", 0.6882, 0.8622, 0.395], ["Ga", 0.0851, 0.9633, 0.7656], ["O", 0.118, 0.7965, 0.4279], ["Sc", 0.1092, 0.8448, 0.0121], ["O", 0.392, 0.4525, 0.7541], ["Ga", 0.8745, 0.0962, 0.8293], ["O", 0.3359, 0.2213, 0.3832], ["O", 0.947, 0.9619, 0.8319], ["Ga", 0.4191, 0.3058, 0.6792], ["O", 0.2831, 0.815, 0.0174], ["Ga", 0.6299, 0.2181, 0.1054], ["Ga", 0.9785, 0.0676, 0.0713], ["O", 0.5178, 0.8715, 0.9884], ["Ga", 0.3848, 0.0939, 0.4625], ["Ga", 0.5848, 0.7655, 0.0836], ["O", 0.8876, 0.5847, 0.4478], ["Ga", 0.3456, 0.08, 0.7515], ["Ga", 0.5971, 0.6062, 0.5431], ["O", 0.6181, 0.5852, 0.8337], ["O", 0.1856, 0.0889, 0.771], ["Ga", 0.6904, 0.8519, 0.5597], ["Ga", 0.9928, 0.4608, 0.4231], ["Ga", 0.6637, 0.3317, 0.5441], ["O", 0.7652, 0.3519, 0.8243], ["O", 0.2846, 0.8047, 0.6155], ["Ga", 0.3863, 0.8432, 0.906], ["O", 0.5763, 0.3145, 0.6867], ["Ga", 0.0809, 0.5498, 0.0412], ["O", 0.0673, 0.9456, 0.6073], ["Ga", 0.3315, 0.5371, 0.5939], ["O", 0.9899, 0.1659, 0.1881], ["O", 0.7532, 0.314, 0.1387], ["O", 0.2984, 0.5969, 0.4422], ["O", 0.8845, 0.8308, 0.4608], ["Sc", 0.0447, 0.514, 0.7429], ["O", 0.172, 0.3693, 0.7283], ["Ga", 0.8902, 0.3264, 0.7058], ["O", 0.367, 0.4481, 0.285], ["Ga", 0.4673, 0.5717, 0.8337], ["O", 0.4108, 0.7212, 0.8085], ["O", 0.8021, 0.5034, 0.9934], ["O", 0.3481, 0.9717, 0.1885], ["Ga", 0.2393, 0.3005, 0.4808], ["O", 0.773, 0.1053, 0.3444], ["Ga", 0.8368, 0.9793, 0.4251], ["O", 0.9659, 0.183, 0.7256], ["Ga", 0.2631, 0.8438, 0.4653], ["Ga", 0.6196, 0.1655, 0.362], ["O", 0.9063, 0.7496, 0.2575], ["O", 0.9586, 0.4378, 0.5942], ["O", 0.7205, 0.1194, 0.7789], ["O", 0.0762, 0.576, 0.3156], ["O", 0.5582, 0.6078, 0.0929], ["O", 0.5739, 0.2615, 0.9591], ["O", 0.3532, 0.383, 0.5533], ["O", 0.6621, 0.331, 0.3834], ["O", 0.1402, 0.2021, 0.5571], ["O", 0.6047, 0.1737, 0.5227], ["O", 0.8957, 0.1631, 0.9703], ["O", 0.7271, 0.6991, 0.5669], ["O", 0.5757, 0.6388, 0.3896], ["Sc", 0.8854, 0.3426, 0.9862], ["Ga", 0.9156, 0.1867, 0.3188], ["O", 0.0249, 0.3988, 0.0698], ["Ga", 0.2561, 0.4489, 0.8524], ["Ga", 0.4349, 0.7991, 0.6722], ["Ga", 0.7177, 0.1219, 0.6191], ["O", 0.2477, 0.3173, 0.9496], ["O", 0.4247, 0.3527, 0.0949], ["O", 0.1548, 0.8357, 0.8307], ["Ga", 0.6399, 0.2563, 0.8197], ["Ga", 0.4048, 0.2545, 0.9692], ["O", 0.8632, 0.5749, 0.7486], ["O", 0.7979, 0.2592, 0.5939], ["O", 0.3638, 0.5384, 0.9488], ["O", 0.2179, 0.5806, 0.6934], ["O", 0.2077, 0.4971, 0.1349], ["O", 0.7595, 0.5456, 0.2485], ["O", 0.1329, 0.0257, 0.0351], ["O", 0.2506, 0.0023, 0.4535], ["O", 0.1424, 0.3971, 0.4066], ["Ga", 0.713, 0.5707, 0.1004], ["Ga", 0.1074, 0.0581, 0.5023], ["O", 0.3771, 0.1485, 0.6103], ["O", 0.7408, 0.7315, 0.0771], ["Ga", 0.1814, 0.7309, 0.7152], ["O", 0.5074, 0.0386, 0.3822], ["Ga", 0.1194, 0.2255, 0.72], ["O", 0.5432, 0.8752, 0.5952], ["Ga", 0.4964, 0.9956, 0.1009], ["Ga", 0.061, 0.7307, 0.2931], ["Ga", 0.4225, 0.6519, 0.3591], ["Ga", 0.2218, 0.5096, 0.3176], ["O", 0.5386, 0.8574, 0.2016], ["O", 0.7773, 0.9845, 0.5784], ["O", 0.9755, 0.0696, 0.4167], ["O", 0.132, 0.5485, 0.8927], ["O", 0.0353, 0.7009, 0.6551], ["Ga", 0.0099, 0.807, 0.5472], ["O", 0.9043, 0.3455, 0.3471], ["Ga", 0.2589, 0.0811, 0.1096], ["O", 0.2421, 0.2271, 0.1753], ["Ga", 0.3075, 0.8172, 0.1763], ["Ga", 0.1745, 0.3408, 0.0884], ["Sc", 0.3959, 0.5231, 0.1129]]}, "structure_after_r2scan": {"lattice_angstrom": [[11.536, 0.032, 0.072], [0.032, 11.533, 0.079], [0.072, 0.079, 11.957]], "sites_fractional": [["Ga", 0.8345, 0.5638, 0.5958], ["O", 0.3626, 0.6739, 0.2131], ["O", 0.0094, 0.6917, 0.0386], ["O", 0.4051, 0.8113, 0.3923], ["Ga", 0.8867, 0.7747, 0.1059], ["O", 0.3964, 0.9362, 0.7834], ["O", 0.6352, 0.0692, 0.0945], ["Ga", 0.7507, 0.5175, 0.8399], ["O", 0.97, 0.3836, 0.8315], ["Sc", 0.7797, 0.6942, 0.3654], ["Ga", 0.7648, 0.392, 0.2794], ["O", 0.3896, 0.1001, 0.0208], ["O", 0.6908, 0.4835, 0.5756], ["Ga", 0.5386, 0.8915, 0.3471], ["O", 0.4605, 0.6351, 0.6115], ["Ga", 0.3881, 0.2895, 0.2465], ["O", 0.4052, 0.2125, 0.8155], ["O", 0.1418, 0.8127, 0.1883], ["O", 0.5362, 0.2202, 0.2409], ["O", 0.9413, 0.9151, 0.0671], ["O", 0.6875, 0.8619, 0.3968], ["Ga", 0.0831, 0.9608, 0.7613], ["O", 0.1225, 0.7982, 0.4267], ["Sc", 0.1036, 0.8479, 0.0054], ["O", 0.3936, 0.4486, 0.7648], ["Ga", 0.8716, 0.0924, 0.8334], ["O", 0.3407, 0.2253, 0.39], ["O", 0.9487, 0.9579, 0.8375], ["Ga", 0.417, 0.3083, 0.6849], ["O", 0.2775, 0.8118, 0.0155], ["Ga", 0.6262, 0.225, 0.1055], ["Ga", 0.9749, 0.0697, 0.0716], ["O", 0.5134, 0.8659, 0.9913], ["Ga", 0.3912, 0.0968, 0.4707], ["Ga", 0.5855, 0.7615, 0.0853], ["O", 0.8845, 0.5826, 0.4483], ["Ga", 0.3467, 0.0799, 0.7538], ["Ga", 0.596, 0.6059, 0.5411], ["O", 0.6165, 0.5916, 0.831], ["O", 0.1852, 0.0858, 0.7706], ["Ga", 0.6862, 0.8537, 0.5571], ["Ga", 0.9924, 0.4605, 0.4255], ["Ga", 0.6636, 0.3299, 0.5435], ["O", 0.7624, 0.3524, 0.8199], ["O", 0.2844, 0.8069, 0.6149], ["Ga", 0.3838, 0.8395, 0.9063], ["O", 0.5762, 0.3089, 0.6852], ["Ga", 0.0825, 0.5505, 0.0363], ["O", 0.0634, 0.9484, 0.607], ["Ga", 0.3291, 0.5445, 0.5862], ["O", 0.9872, 0.1689, 0.1842], ["O", 0.7492, 0.3224, 0.1391], ["O", 0.2996, 0.599, 0.4377], ["O", 0.8896, 0.8301, 0.4555], ["Sc", 0.0453, 0.5127, 0.7419], ["O", 0.1764, 0.3652, 0.7338], ["Ga", 0.8872, 0.3248, 0.7056], ["O", 0.3654, 0.4479, 0.2821], ["Ga", 0.4653, 0.57, 0.8382], ["O", 0.4037, 0.7185, 0.8078], ["O", 0.8018, 0.5029, 0.9865], ["O", 0.3484, 0.9668, 0.1857], ["Ga", 0.243, 0.3034, 0.4869], ["O", 0.776, 0.1049, 0.3421], ["Ga", 0.8401, 0.9805, 0.4255], ["O", 0.9632, 0.1797, 0.7289], ["Ga", 0.2686, 0.8437, 0.4658], ["Ga", 0.6226, 0.1676, 0.3638], ["O", 0.9034, 0.7518, 0.2566], ["O", 0.9594, 0.4365, 0.5954], ["O", 0.7185, 0.1159, 0.7789], ["O", 0.0753, 0.5788, 0.3181], ["O", 0.5593, 0.6019, 0.0945], ["O", 0.5747, 0.2682, 0.958], ["O", 0.3549, 0.3879, 0.5592], ["O", 0.6643, 0.3329, 0.3856], ["O", 0.14, 0.2049, 0.5613], ["O", 0.606, 0.171, 0.5219], ["O", 0.8915, 0.1626, 0.969], ["O", 0.7257, 0.6997, 0.5649], ["O", 0.5792, 0.6338, 0.3892], ["Sc", 0.8864, 0.3427, 0.9805], ["Ga", 0.9204, 0.187, 0.3171], ["O", 0.0243, 0.3981, 0.0635], ["Ga", 0.2558, 0.4442, 0.8567], ["Ga", 0.4339, 0.8007, 0.6757], ["Ga", 0.7165, 0.1193, 0.6223], ["O", 0.248, 0.3148, 0.9564], ["O", 0.4263, 0.3476, 0.0981], ["O", 0.1548, 0.8332, 0.8285], ["Ga", 0.636, 0.2546, 0.8189], ["Ga", 0.4061, 0.2538, 0.9703], ["O", 0.8624, 0.5745, 0.7451], ["O", 0.7985, 0.2568, 0.5948], ["O", 0.3622, 0.5374, 0.9533], ["O", 0.2164, 0.5795, 0.6875], ["O", 0.2051, 0.4971, 0.1341], ["O", 0.7626, 0.5477, 0.2451], ["O", 0.1315, 0.0282, 0.0357], ["O", 0.2558, 0.0045, 0.4594], ["O", 0.1442, 0.3985, 0.4112], ["Ga", 0.717, 0.5649, 0.099], ["Ga", 0.11, 0.0613, 0.5042], ["O", 0.3773, 0.1509, 0.6151], ["O", 0.7423, 0.7277, 0.0728], ["Ga", 0.1812, 0.7305, 0.7145], ["O", 0.5088, 0.0405, 0.3829], ["Ga", 0.1176, 0.2235, 0.7207], ["O", 0.5412, 0.882, 0.601], ["Ga", 0.4989, 0.9941, 0.0967], ["Ga", 0.0585, 0.736, 0.2961], ["Ga", 0.4262, 0.6522, 0.354], ["Ga", 0.2211, 0.5111, 0.3186], ["O", 0.552, 0.8607, 0.1993], ["O", 0.7787, 0.9834, 0.575], ["O", 0.9813, 0.0717, 0.4151], ["O", 0.1316, 0.5483, 0.889], ["O", 0.0336, 0.7041, 0.6547], ["Ga", 0.0123, 0.8083, 0.5446], ["O", 0.9076, 0.3463, 0.3454], ["Ga", 0.2577, 0.0795, 0.1112], ["O", 0.241, 0.2243, 0.181], ["Ga", 0.3, 0.8148, 0.1704], ["Ga", 0.1732, 0.3392, 0.093], ["Sc", 0.3957, 0.5206, 0.1129]]}, "run_times": ["r²SCAN and HSE06 on the channel's crystal in our DFT code (4 atoms): 11 s on 16 vCPUs (Intel Xeon).", "melt, quench and vibrations of the glass with PET-MAD, 6 runs (125 atoms): 2,678 to 3,683 s each on 4 vCPUs (AMD EPYC).", "r²SCAN relaxation of the glass in our DFT code, 6 runs (125 atoms): 161 to 437 s each on 16 vCPUs (AMD EPYC, Intel Xeon).", "levels of the glass in our DFT code, once with HSE06 and twice with dielectric-dependent PBE0, 6 runs (125 atoms): 468 to 979 s each on 16 vCPUs (AMD EPYC, Intel Xeon).", "melt and quench of the insulator on the channel with PET-MAD, 10 runs (302 atoms): 877 to 12,246 s each on 16 vCPUs (AMD EPYC, Intel Xeon).", "r²SCAN relaxation of the stack in our DFT code, 10 runs (392 atoms): 328 to 1,201 s each on 16 vCPUs (AMD EPYC, Intel Xeon)."]}